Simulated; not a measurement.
{"formula": "FeGeSbO6", "space_group": "P4_2nm", "property": "dielectric response", "method": {"name": "r²SCAN+U (U = 2.5 eV on Fe) finite displacements for the vibrations and the Born charges, by forces and Berry phases, and HSE06 perturbation theory for the electronic permittivity, at 0 K, in its magnetic order and averaged over that order's domains", "program": "dft", "known_error": "In our tests of this method on magnetic insulators in which HSE06 gave a value, most of them with a U, the electronic permittivity was typically 5% from the measured one (12 crystals, whose mean errors reached 10%), and the static one typically 7% (15, many measured at room temperature, whose mean errors reached 21%)."}, "notes": ["Perturbation theory here doesn't take r²SCAN with spin, so the electronic permittivity is HSE06's, on the same structure.", "The indices and the reflectance, at normal incidence, hold well below the gap and above the vibrations, and the polarisability is by Clausius and Mossotti's relation. A single permittivity is a mean over directions, and the single index and the reflectance follow from the mean electronic permittivity. The principal indices are listed lowest first, and the birefringence is their spread.", "Tensors have x along a and y in the plane of a and b, and a Born tensor is that of the atom at its site's listed position, with a row for each direction of the field. An element's sites are numbered in the structure's order.", "The listed frequencies are harmonic, at Γ and transverse, with each degenerate set given once. Stability away from Γ wasn't calculated.", "The static permittivity is for a cell that keeps its shape, so it leaves out any part from a piezoelectric strain.", "The values leave out spin–orbit coupling.", "The remaining notes are on the crystal's structure and ground state.", "In our tests on oxides, the gap in r²SCAN with a U missed measured ones by 0.5 eV on average, and was about as often too wide as too narrow.", "r²SCAN+U can choose the wrong magnetic order, or give one to a crystal that really has none."], "values": {"static_permittivity": 14.1, "electronic_permittivity": 4.4, "ionic_permittivity": 9.71, "refractive_index": 2.1, "principal_refractive_indices": [2.056, 2.056, 2.179], "birefringence": 0.123, "reflectance_below_the_gap": 0.126, "electronic_polarisability_Å3_per_formula_unit": 11.9, "static_permittivity_tensor": [[14.9, 0, 0], [0, 14.9, 0], [0, 0, 12.5]], "electronic_permittivity_tensor": [[4.23, 0, 0], [0, 4.23, 0], [0, 0, 4.75]], "born_charges_e": [{"site": "Fe", "mean": 3.89, "tensor": [[3.68, -0.49, 0], [-0.49, 3.68, 0], [0, 0, 4.33]]}, {"site": "Ge", "mean": 4.42, "tensor": [[4.32, -0.64, 0], [-0.64, 4.32, 0], [0, 0, 4.62]]}, {"site": "Sb", "mean": 5.02, "tensor": [[4.9, -0.65, 0], [-0.65, 4.9, 0], [0, 0, 5.24]]}, {"site": "O1", "mean": -2.26, "tensor": [[-2.2, -0.84, 0.02], [-0.84, -2.2, 0.02], [-0.11, -0.11, -2.39]]}, {"site": "O2", "mean": -2.2, "tensor": [[-2.14, -0.81, 0], [-0.81, -2.14, 0], [-0.03, -0.03, -2.32]]}, {"site": "O3", "mean": -2.2, "tensor": [[-2.11, -0.8, 0.03], [-0.8, -2.11, 0.03], [0.08, 0.08, -2.39]]}], "infrared_active_frequencies_cm-1": [126, 149, 245, 258, 282, 298, 301, 326, 339, 343, 451, 466, 508, 535, 584, 591, 597, 606, 624, 653, 757, 767], "permittivity_that_each_adds": [0.02, 0.04, 0.66, 0.37, 3.72, 0.0, 0.65, 0.16, 0.31, 0.01, 2.39, 0.01, 0.01, 0.29, 0.0, 0.1, 0.02, 0.22, 0.72, 0.0, 0.0, 0.0], "other_optical_frequencies_cm-1": [139, 180, 219, 265, 278, 314, 350, 402, 427, 560, 608, 665, 688, 736, 797], "highest_polar_longitudinal_frequency_cm-1": 784}, "structure": {"cell": {"a": 4.569, "c": 9.025}, "sites": [["Fe", "2a", 0, 0, 0], ["Ge", "2a", 0, 0, 0.3323], ["Sb", "2a", 0, 0, 0.6668], ["O", "4c", 0.1918, 0.1918, 0.1741], ["O", "4c", 0.1893, 0.1893, 0.4936], ["O", "4c", 0.2037, 0.2037, 0.8306]], "relaxed_in": "r²SCAN+U (U = 2.5 eV on Fe)", "starting_structure": "a guess, made by putting other elements into another crystal's structure, and relaxing or resizing it with learned potentials"}, "ground_state": {"method": "r²SCAN+U", "program": "dft", "energy_above_hull_meV_per_atom": 8, "magnetic_order": "antiferromagnetic"}, "notes_on_the_results": {"notes": ["Of the 9.71 that the ions add to the mean permittivity, 3.72 comes from the vibration at 282 cm⁻¹ (kinetic energy 62% O and 38% Ge) and 2.39 from that at 451 cm⁻¹ (73% O, 12% Sb and 12% Ge). The lowest vibration that adds 0.1 or more is at 245 cm⁻¹ (68% Fe, 17% Sb and 14% O), and adds 0.66. The polar vibrations' mean frequency, weighted by what each adds and taken over inverse squares, is 326 cm⁻¹.", "The lowest optical vibration's kinetic energy is 66% Sb and 17% Fe, and the highest one's 100% O.", "For comparison, the crystal was relaxed again and calculated wholly in PBEsol, with a U of 3.5 eV on Fe. Its volume there is 0.8% larger. Its gap on the k-mesh is then 1.77 eV. That gives a mean electronic permittivity of 5.52 and a static one of 16.4, with the lowest vibration at 118 cm⁻¹. That relaxation, and any run in PBEsol with phonons or Berry phases, count in this record's times, but not in its values."]}, "run_times": {"this_property": ["r²SCAN+U finite-difference Γ-point phonons with their ground state (36 atoms, 54 k-points, spin-polarised): 27 min on 16 vCPUs (AMD EPYC).", "r²SCAN+U single point with Berry-phase polarisation, 55 runs (36 atoms, 112 k-points, spin-polarised): 44 s to 1.9 min each on 16 vCPUs (AMD EPYC), summing to 82 min.", "HSE06 single point (36 atoms, 12 k-points, spin-polarised): 81 s on 16 vCPUs (AMD EPYC).", "HSE06 DFPT permittivity and Born charges with their ground state (36 atoms, 12 k-points, further k-points of its own for the field's response, spin-polarised): 8.0 min on 32 vCPUs (AMD EPYC).", "PBEsol+U single point (36 atoms, 24 k-points, spin-polarised): 31 s on 4 vCPUs (AMD EPYC).", "PBEsol+U single point (36 atoms, 96 k-points, spin-polarised): 33 s on 16 vCPUs (AMD EPYC).", "PBEsol+U relaxation (36 atoms, 24 k-points, spin-polarised, 6 steps): 22 s on 16 vCPUs (AMD EPYC).", "PBEsol+U single point with band energies, 2 runs (36 atoms, 96 k-points, spin-polarised): 31 s (bands at 5 k-points) and 67 s (bands at 66 k-points) on 16 vCPUs (AMD EPYC).", "PBEsol+U DFPT Γ-point phonons, permittivity and Born charges with their ground state (36 atoms, 54 k-points, further k-points of its own for the field's response, spin-polarised): 7.7 min on 16 vCPUs (AMD EPYC).", "Together these used 36 vCPU-hours."]}}